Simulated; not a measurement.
{"formula": "Ac2ZnCrO6", "space_group": "P4/mmm", "property": "relaxed structure and formation energy", "method": {"name": "r²SCAN+U (U = 1 eV on Cr)", "program": "dft", "known_error": "On oxides and halides with a U in our tests, it missed measured formation enthalpies by 0.03 eV per atom and volumes by 1% on average."}, "notes": ["A learned potential took the relaxation's first steps, and DFT finished it. No distortion of lower symmetry was looked for, except any that an order of spins or orbitals brings, so the crystal may be unstable against one.", "The values with spin–orbit coupling rest on a further run, with no atom moved and the spins started along c. All the others leave it out.", "The hull is built from a list of measured and predicted phases of these elements, in the same method. Most of those were relaxed by a learned potential and then loosely by DFT, which in a few left the potential's cell as it was.", "The energies of the metals with a U, and of O₂, F₂ and Cl₂, each have a shift that is fitted to measured formation enthalpies.", "A label such as O1 counts that element's sites, in the structure's order.", "The formation energy is relative to hcp Zn, Cr's fitted energy, fcc Ac and O₂'s fitted energy.", "Our list of phases has no other structure of this formula, so none was compared.", "Actinium has no stable isotope, so this crystal is radioactive.", "Its gap is called direct or indirect in the zone of the magnetic cell, which is twice as large as the crystal's primitive cell and folds its bands.", "r²SCAN+U can choose the wrong magnetic order, or give one to a crystal that really has none."], "caution": "Some of these results are doubtful; see the notes after them.", "structure": {"cell": {"a": 5.593, "c": 3.964}, "sites": [["Zn", "1a", 0, 0, 0], ["Cr", "1c", 0.5, 0.5, 0], ["Ac", "2e", 0, 0.5, 0.5], ["O", "1b", 0, 0, 0.5], ["O", "1d", 0.5, 0.5, 0.5], ["O", "4j", 0.2634, 0.2634, 0]], "relaxed_in": "r²SCAN+U (U = 1 eV on Cr)", "before_relaxation": {"source": "a calculated one from the Alexandria database", "space_group": "P4/mmm", "cell": {"a": 5.645, "c": 4.008}, "sites": [["Zn", "1a", 0, 0, 0], ["Cr", "1c", 0.5, 0.5, 0], ["Ac", "2e", 0, 0.5, 0.5], ["O", "1b", 0, 0, 0.5], ["O", "1d", 0.5, 0.5, 0.5], ["O", "4j", 0.2628, 0.2628, 0]]}}, "values": {"formation_energy_eV_per_atom": -2.908, "energy_above_hull_meV_per_atom": 21, "band_gap_eV": 0.41, "gap_is_direct": false, "least_direct_gap_eV": 0.56, "density_g_per_cm3": 8.94, "volume_Å3_per_atom": 12.4, "magnetic_order": "antiferromagnetic", "kind_of_order_is_decided_in_this_method": true, "net_moment_μB_per_formula_unit": 0.0, "formation_energy_with_spin_orbit_eV_per_atom": -2.902, "band_gap_with_spin_orbit_eV": 0.41, "dimensions_of_bonding": 3, "is_polar": false, "nearest_neighbours_Å": {"Cr–O": 1.87, "Zn–O": 1.98, "Ac–O": 2.8}, "neighbours": {"Zn": "6 O (2 at 1.98 and 4 at 2.08 Å) [ZnO₆ octahedron]", "Cr": "6 O (4 at 1.87 and 2 at 1.98 Å) [CrO₆ octahedron]", "Ac": "12 O at 2.80 Å [AcO₁₂ cuboctahedron]", "O1": "2 Zn at 1.98 Å (180° apart) and 4 Ac at 2.80 Å", "O2": "2 Cr at 1.98 Å (180° apart) and 4 Ac at 2.80 Å", "O3": "1 Cr at 1.87 Å, 1 Zn at 2.08 Å (Cr–O–Zn 180°) and 4 Ac at 2.80 Å"}, "shortest_distances_of_other_pairs_Å": {"Zn–Ac": 3.43, "Cr–Ac": 3.43, "Zn–Cr": 3.95, "Ac–Ac": 3.95, "Zn–Zn": 3.96, "Cr–Cr": 3.96}, "lowest_mixture_of_other_formulas": [{"formula": "AcCrO3", "space_group": "Pm-3m", "share_of_atoms": 0.333, "formation_energy_eV_per_atom": -3.195, "structure_is_from": "the Materials Project"}, {"formula": "Ac2CrO6", "space_group": "C2/c", "share_of_atoms": 0.3, "formation_energy_eV_per_atom": -3.024, "structure_is_by_analogy": true}, {"formula": "ZnO", "space_group": "P6_3mc", "share_of_atoms": 0.2, "formation_energy_eV_per_atom": -1.71, "structure_is_from": "the Materials Project"}, {"formula": "Ac2O3", "space_group": "P-3m1", "share_of_atoms": 0.167, "formation_energy_eV_per_atom": -3.688, "structure_is_from": "the Materials Project"}], "energy_above_that_mixture_meV_per_atom": 21}, "notes_on_the_results": {"notes": ["Through its 6 O, Zn shares faces with 8 Ac, and corners with 2 Zn (Zn–O–Zn 180°) and 4 Cr. Through its 6 O, Cr shares faces with 8 Ac, and corners with 4 Zn and 2 Cr (Cr–O–Cr 180°). Through its 12 O, Ac shares faces with 4 Zn, 4 Cr and 6 Ac, and corners with 12 Ac.", "Occupations of the d shells' natural orbitals, out of 1 for each spin, with U = 1 eV on Cr: Cr, majority 0.98 × 2, 0.46, 0.34, 0.30 and minority 0.36, 0.30, 0.21, 0.16 × 2.", "The electrons with a U may settle in several states, and this is the lowest that a search found in this cell.", "In our tests on oxides of tetravalent or pentavalent Cr, so narrow a gap in r²SCAN with a U was typically a quarter of HSE06's. So it may be several times too narrow, though the only one that we could set against measurement was too wide."]}, "run_times": {"relaxation_and_ground_state": ["The learned potential PET-OMat, first guess at the structure, which DFT may not use (10 atoms): 13 s on 4 vCPUs (AMD EPYC).", "r²SCAN+U single point, 19 runs: from 13 s (10 atoms, 175 k-points, light settings) to 90 s (10 atoms, 384 k-points, spin-polarised) on 4 vCPUs (Intel Xeon), summing to 12 min.", "r²SCAN+U single point (20 atoms, 150 k-points, spin-polarised): 12 s on 16 vCPUs (Intel Xeon).", "r²SCAN+U search for the lowest filling of the orbitals, 2 runs (spin-polarised, light settings): 18 s (20 atoms, 18 k-points) and 41 s (10 atoms, 36 k-points) on 4 vCPUs (Intel Xeon).", "r²SCAN+U relaxation (10 atoms, 144 k-points, spin-polarised, 6 steps): 1.7 min on 4 vCPUs (Intel Xeon).", "r²SCAN+U relaxation (20 atoms, 150 k-points, spin-polarised, 5 steps): 64 s on 16 vCPUs (Intel Xeon).", "r²SCAN+U single point with band energies, 2 runs (20 atoms, 150 k-points, spin-polarised): 14 s (bands at 21 k-points) and 53 s (bands at 80 k-points) on 16 vCPUs (Intel Xeon).", "r²SCAN+U single point with band energies (20 atoms, 64 k-points, bands at 12 k-points, spin-polarised): 76 s on 4 vCPUs (Intel Xeon).", "r²SCAN+U+SOC single point with band energies (20 atoms, 64 k-points, bands at 12 k-points): 2.4 min on 16 vCPUs (Intel Xeon).", "Together these used 2.3 vCPU-hours."]}}